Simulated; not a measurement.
{"formula": "CaLa2B10O19", "space_group": "C2", "property": "Seebeck coefficient against doping and temperature", "of": {"carriers": "holes"}, "method": {"name": "Boltzmann equation at a constant relaxation time, on HSE06's bands with spin–orbit coupling, as our own script fitted them to its levels and r²SCAN's", "program": "The DFT code and BoltzTraP2 26.3.1", "known_error": "In our only tests with gaps over 1 eV in r²SCAN, on three oxides and TiCoSb, whose gaps reach 2.2 eV, it fell short of all 14 measured coefficients, typically by a third. Our checks add no k-points between the lines that a note describes, so a value can occasionally be off by several times what they show, above all where many bands cross near an edge, as in a supercell."}, "notes": ["Each mass is that of one parabolic band with as many holes and the same conductivity or Seebeck coefficient.", "The values without an axis are for grains of all orientations side by side. In so low a symmetry the axes are the conductivity's principal ones, which are found anew at each doping and temperature.", "While one sign of carrier conducts, the coefficient depends on how the relaxation time changes with energy, and not on its length. The second set of values has scattering in proportion to the density of states, which in doped crystals missed measurements by more, nearly always falling short, and sometimes had the wrong sign.", "Doping only moves the Fermi level in the static crystal's bands, which is crude at 10²¹ per cm³. Phonon drag and polarons are left out, and whether the crystal can be so doped or so heated isn't calculated.", "The remaining notes are on the crystal's structure and ground state.", "The gap in r²SCAN is typically 20 to 30% too narrow, by our tests."], "caution": "Some of these results are doubtful; see the notes after them.", "structure": {"cell": {"a": 11.046, "b": 6.572, "c": 9.118, "beta": 91.44}, "sites": [["Ca", "2a", 0, -0.0035, 0], ["La", "4c", 0.1625, 0.184, 0.6417], ["B", "4c", 0.0384, 0.5083, 0.3383], ["B", "4c", 0.0663, 0.877, 0.3735], ["B", "4c", 0.1151, 0.7452, 0.7706], ["B", "4c", 0.1726, 0.1973, 0.2916], ["B", "4c", 0.2325, 0.2059, 0.0285], ["O", "2b", 0, 0.9503, 0.5], ["O", "4c", 0.0164, 0.8937, 0.7539], ["O", "4c", 0.0708, 0.3088, 0.366], ["O", "4c", 0.0728, 0.5389, 0.7231], ["O", "4c", 0.1104, 0.6629, 0.3872], ["O", "4c", 0.1451, 0.1838, 0.1354], ["O", "4c", 0.1488, 0.7398, 0.9273], ["O", "4c", 0.1772, 0.997, 0.363], ["O", "4c", 0.1943, 0.1853, 0.8886], ["O", "4c", 0.2164, 0.8092, 0.6809]], "relaxed_in": "r²SCAN", "starting_structure": "a measured one from the Crystallography Open Database"}, "values": {"net_doping_per_cm3": [1e+18, 1e+19, 1e+20, 1e+21], "seebeck_coefficient_microvolt_per_K": {"300 K": [721, 523, 327, 145], "600 K": [811, 612, 414, 221], "900 K": [859, 660, 462, 267]}, "seebeck_coefficient_with_scattering_by_density_of_states_microvolt_per_K": {"300 K": [650, 452, 255, 72], "600 K": [759, 560, 363, 174], "900 K": [825, 626, 429, 238]}, "seebeck_coefficient_by_axis_microvolt_per_K": {"best conducting": {"300 K": [721, 523, 327, 145], "600 K": [812, 613, 415, 222], "900 K": [865, 667, 469, 274]}, "second": {"300 K": [722, 524, 327, 145], "600 K": [804, 606, 408, 213], "900 K": [842, 644, 446, 248]}, "third": {"300 K": [722, 523, 327, 145], "600 K": [822, 624, 426, 234], "900 K": [872, 674, 476, 280]}}, "conductivity_over_relaxation_time_1e18_per_ohm_m_s": {"300 K": [0.0025, 0.025, 0.24, 1.8], "600 K": [0.0013, 0.013, 0.12, 1.1], "900 K": [0.00093, 0.0093, 0.093, 0.88]}, "conductivity_over_relaxation_time_by_axis_1e18_per_ohm_m_s": {"best conducting": {"300 K": [0.0039, 0.039, 0.37, 2.8], "600 K": [0.0019, 0.019, 0.19, 1.7], "900 K": [0.0015, 0.015, 0.14, 1.4]}, "second": {"300 K": [0.0026, 0.026, 0.25, 1.9], "600 K": [0.0013, 0.013, 0.13, 1.1], "900 K": [0.00091, 0.0091, 0.091, 0.85]}, "third": {"300 K": [0.001, 0.01, 0.1, 0.75], "600 K": [0.00054, 0.0054, 0.053, 0.48], "900 K": [0.00043, 0.0043, 0.043, 0.41]}}, "fermi_level_below_the_valence_band_top_eV": {"300 K": [-0.17, -0.11, -0.05, 0.02], "600 K": [-0.4, -0.28, -0.16, -0.03], "900 K": [-0.64, -0.46, -0.28, -0.1]}, "conductivity_mass_in_electron_masses": {"300 K": [11, 11, 12, 16], "600 K": [23, 23, 23, 25], "900 K": [30, 30, 30, 32]}, "seebeck_mass_in_electron_masses": {"300 K": [5.8, 5.8, 5.9, 5.8], "600 K": [5.8, 5.8, 5.8, 5.7], "900 K": [5.6, 5.6, 5.6, 5.6]}, "highest_power_factor_over_relaxation_time_1e10_W_per_m_K2_s": {"300 K": 4.1, "600 K": 5.4, "900 K": 6.2}, "doping_at_that_power_factor_per_cm3": {"300 K": 6e+20, "600 K": 1e+21, "900 K": 1e+21}, "seebeck_coefficient_at_that_power_factor_microvolt_per_K": {"300 K": 185, "600 K": 221, "900 K": 267}, "gap_of_these_bands_eV": 7.56}, "ground_state": {"method": "r²SCAN", "program": "dft", "energy_above_hull_meV_per_atom": 0, "magnetic_order": "none"}, "notes_on_the_results": {"notes": ["The holes are so heavy that they may hop rather than move in bands, which the calculation assumes.", "The bands are r²SCAN's, corrected by a fit to HSE06's own levels at 48 k-points. Near the edges the fit misses a point that is left out of it by about 9 meV, on average.", "The bands have a gap of 7.56 eV, against a gap of 5.31 eV in r²SCAN with spin–orbit coupling. HSE06 places f bands only roughly, so these results would be unreliable if the narrow f bands of La lay near a band edge, which this calculation doesn't tell.", "Within 0.3 eV of their top, the valence bands have maxima at Γ (one valley), at the zone-boundary point k = (0, 0, 0.5) (one valley, 0.07 eV lower), at a point near k = (0.67, 0, 0) (one valley, in one spin–orbit branch, 0.18 eV lower), at the zone-boundary point k = (1, 0, 0) (one valley, in one spin–orbit branch, 0.19 eV lower) and further off at other points. Here k is in the reciprocal axes of the conventional cell. Valleys with a barrier of under 15 meV between them count as one. Where the coupling parts the spins, a valley that is named for a point may lie beside it. Where two bands cross, the interpolation can make the crossing look like a valley.", "The sums count the calculated bands' states within 1.2 eV of the band edges, with BoltzTraP2's limit on the Fermi function's argument (fd._FD_XMAX) set to 60. For the second set, our script finds the mean squared velocity at each energy in bins of 0.005 meV, on up to eight randomly shifted k-meshes.", "BoltzTraP2 interpolated the bands from 312 k-points that symmetry leaves distinct, and misses further points near the edges by about 1 meV. The crystal's lattice planes lie up to 9.1 Å apart, so each k-point near a band edge was put on a line of 16 across the zone, at right angles to those planes. As a check, the sums were repeated with lines of half as many, and with a Fourier series that is smoother from one line to the next, each time with other random shifts. That changes the given tables of Seebeck coefficients and conductivities by 3% or less, with a coefficient's size taken as at least 86 μV/K and at most 500.", "The highest power factor is sought among the dopings of 10¹⁷ to 10²¹ per cm³ that give the coefficient the carriers' own sign, and leave the Fermi level within 0.5 eV of the gap. At 600 and 900 K it is still rising at one of those limits."]}, "run_times": {"this_property": ["r²SCAN+SOC single point with band energies, 8 runs (32 atoms, 36 k-points): from 30 s (bands at 8 k-points) to 4.7 min (bands at 68 k-points) on 16 vCPUs, summing to 18 min.", "Gaussian-process model of a hybrid's correction to the bands, 4 runs: 2 to 3 s each on 4 vCPUs (AMD EPYC), summing to 9 s.", "HSE06+SOC single point with band energies, 5 runs (32 atoms, 18 k-points, light settings): from 2.8 min (bands at 6 k-points) to 5.7 min (bands at 9 k-points) on 32 vCPUs, summing to 19 min.", "BoltzTraP2, band interpolation and Boltzmann transport, 3 runs (32 atoms, 54 bands): from 74 s to 84 s (both of those: 312 irreducible k-points) on 4 vCPUs (AMD EPYC), summing to 3.9 min.", "BoltzTraP2, band interpolation and search for valleys (32 atoms, 54 bands, 44 irreducible k-points): 2 s on 4 vCPUs (AMD EPYC).", "Together these used 15 vCPU-hours."]}}